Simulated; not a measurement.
{"formula": "SrRh2Ir3", "space_group": "P6/mmm", "property": "relaxed structure and formation energy", "method": {"name": "r²SCAN", "program": "our DFT code", "known_error": "On alloys and other crystals with few anions or none in our tests, it missed measured formation enthalpies by 0.05 eV per atom and volumes by 1.5% on average. Its competing phases and elements may have used any of our builds. Put on one zero, their energies agreed within 0.13 meV per atom in nine of ten, but about one magnetic run in fifty ended in another state."}, "notes": ["A learned potential took the relaxation's first steps, and DFT finished it. No distortion of lower symmetry was looked for, except any that an order of spins or orbitals brings, so the crystal may be unstable against one.", "The values with spin–orbit coupling rest on a further run, with no atom moved. All the others leave it out. In our tests on six compounds, our DFT code and VASP differed by 0.01 eV per atom on average in the coupling's effect on the formation energy.", "The hull is built from a list of measured and predicted phases of these elements, in the same method. Most of those were relaxed by a learned potential and then loosely by DFT, which in a few left the potential's cell as it was.", "In our tests the cohesive energies of 22 transition metals missed by 0.4 eV per atom on average, and a compound carries its elements' errors in proportion.", "The states at the Fermi level are averaged over about 0.1 eV.", "The formation energy is relative to fcc Sr (ferromagnetic in r²SCAN, unlike the real metal; the moments lower that metal by about 8 meV per Sr atom), fcc Rh and fcc Ir.", "Our list of phases has no other structure of this formula, so none was compared."], "values": {"formation_energy_eV_per_atom": -0.091, "energy_above_hull_meV_per_atom": 111, "cohesive_energy_eV_per_atom": 5.77, "band_gap_eV": 0.0, "states_at_fermi_level_per_eV_per_atom": 1.25, "unenhanced_sommerfeld_coefficient_mJ_per_K2_per_mol_of_atoms": 2.94, "density_g_per_cm3": 13.74, "volume_Å3_per_atom": 17.53, "magnetic_order": "none", "formation_energy_with_spin_orbit_eV_per_atom": -0.111, "band_gap_with_spin_orbit_eV": 0.0, "states_at_fermi_level_with_spin_orbit_per_eV_per_atom": 1.23, "dimensions_of_bonding": 3, "is_polar": false, "nearest_neighbours_Å": {"Rh–Ir": 2.64, "Sr–Rh": 3.08}, "neighbours": {"Sr": "6 Rh at 3.08 Å and 12 Ir at 3.42 Å", "Rh": "6 Ir at 2.64 Å, 3 Rh at 3.08 Å and 3 Sr at 3.08 Å", "Ir": "4 Rh at 2.64 Å, 4 Ir at 2.66 Å and 4 Sr at 3.42 Å [icosahedron]"}, "lowest_mixture_of_other_formulas": [{"formula": "Rh2Ir", "space_group": "Immm", "share_of_atoms": 0.5, "formation_energy_eV_per_atom": -0.025, "structure_is_from": "Alexandria"}, {"formula": "SrIr2", "space_group": "P4_132", "share_of_atoms": 0.5, "formation_energy_eV_per_atom": -0.379, "structure_is_from": "our own calculations"}], "energy_above_that_mixture_meV_per_atom": 111}, "structure": {"cell": {"a": 5.326, "c": 4.281}, "sites": [["Sr", "1a", 0, 0, 0], ["Rh", "2c", "1/3", "2/3", 0], ["Ir", "3g", 0.5, 0, 0.5]], "relaxed_in": "r²SCAN", "before_relaxation": {"source": "a calculated one from the Alexandria database", "space_group": "P6/mmm", "cell": {"a": 5.363, "c": 4.329}, "sites": [["Sr", "1a", 0, 0, 0], ["Rh", "2c", "1/3", "2/3", 0], ["Ir", "3g", 0.5, 0, 0.5]]}}, "notes_on_the_results": {"notes": ["No lower state came from starting with parallel or opposed spins."]}, "run_times": {"relaxation_and_ground_state": ["The learned potential PET-MAD, first guess at the structure, which DFT may not use (6 atoms): 12 s on 4 vCPUs (AMD EPYC).", "Our DFT code, r²SCAN single point, 17 runs: from 8 s (6 atoms, 384 k-points, light settings) to 51 s (12 atoms, 196 k-points, spin-polarised, light settings) on 4 vCPUs (Intel Xeon), summing to 6.7 min.", "Our DFT code, r²SCAN relaxation (6 atoms, 441 k-points, 5 steps): 12 s on 4 vCPUs (Intel Xeon).", "Our DFT code, r²SCAN single point with band energies (6 atoms, 576 k-points, bands at 182 k-points): 17 s on 4 vCPUs (Intel Xeon).", "Our DFT code, r²SCAN single point with density of states (6 atoms, 252 k-points, 2,016-point k-mesh for the density of states): 17 s on 4 vCPUs (Intel Xeon).", "Our DFT code, r²SCAN+SOC single point with density of states (6 atoms, 252 k-points, 2,016-point k-mesh for the density of states): 16 s on 16 vCPUs (Intel Xeon).", "Together these used 35 vCPU-minutes."]}}